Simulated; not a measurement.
{"formula": "Y3Pd", "space_group": "Cmcm", "property": "magnetic ground state among collinear orders", "method": {"name": "r²SCAN", "program": "dft", "known_error": "On metals with no moment on V to Ni or in an f shell in our tests, it told rightly whether a magnet has a net moment or is an antiferromagnet in 4 of 7, gave moments to 7 of 18 that have no magnetic order, and made weak magnets' moments several times too large. Its competing phases and elements may have used any of our builds. Put on one zero, their energies agreed within 0.13 meV per atom in nine of ten, but about one magnetic run in fifty ended in another state."}, "notes": ["The moments are spins alone, and a site's is that within a sphere whose radius is about 0.4 of its atom's shortest bond.", "A label such as Y1 counts that element's sites, in the structure's order.", "r²SCAN can give a metal moments that are too large, or that the real one lacks, and can choose the wrong order."], "caution": "Some of these results are doubtful; see the notes after them.", "values": {"magnetic_order": "antiferromagnetic", "kind_of_order_is_decided_in_this_method": false, "net_moment_μB_per_formula_unit": 0.0, "site_moments_μB": {"Y1": [0.23, -0.23], "Y2": [0.12, -0.12], "Pd": [0.04, -0.04]}, "list_of_orders": [{"order": "the ground state's order (spins opposed in all of the Y2–Y2 pairs at 3.57 Å, none at 3.61 Å and none of the Y1–Y1 pairs at 5.21 Å)", "energy_meV_per_magnetic_atom": -0.6}, {"order": "parallel spins", "energy_meV_per_magnetic_atom": 0}, {"order": "parallel spins (0.2 μB on only 1/6 of the Y)", "energy_meV_per_magnetic_atom": 6.0}]}, "structure": {"cell": {"a": 3.736, "b": 12.371, "c": 9.72}, "sites": [["Y", "4c", 0, 0.0736, 0.25], ["Y", "8f", 0, 0.3629, 0.0656], ["Pd", "4c", 0, 0.7606, 0.25]], "relaxed_in": "r²SCAN", "starting_structure": "a calculated one from the Alexandria database"}, "ground_state": {"method": "r²SCAN", "program": "dft", "energy_above_hull_meV_per_atom": 22}, "notes_on_the_results": {"notes": ["By their coarse meshes of k-points, the list's energies can be several meV off.", "The crystal lies 22 meV per atom above another structure of this formula, one from the Materials Project in space group Pnma.", "The magnetic order is undecided, since the lowest states are too close to rank with confidence. One of them has a net moment of 1.6 μB per formula unit, and the values are for another. Spins are opposed in 2/3 of the Y2–Y2 pairs at 3.59 Å and in none at 3.63 Å.", "This is the lowest state found from 24 collinear starts. The list's distances and energies, per Y, are from rougher runs with fewer k-points, on the structure relaxed from parallel spins. With the two compared states relaxed and with the full k-points, this state lies 1.7 meV per Y below parallel spins. The list leaves out further states, from +16.0 up."]}}